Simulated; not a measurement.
{"property": "capture of carriers at a defect's level", "host": "hafnon, HfSiO₄", "formula": "HfSiO4", "space_group": "I4_1/amd", "defect": "Fe on a site of Hf", "symbol": "Fe_Hf", "level": "(+1/0)", "method": "Every value is calculated by DFT, and not measured, in our plane-wave PAW DFT code. Each is under its method's name: the screened hybrid HSE06; DD-r²SCAN, which is r²SCAN with a share of 1/ε∞ = 0.269 of unscreened exact exchange; the middle-range hybrid HISS; or plain r²SCAN, whose gap is too narrow. The cell has 180 sites, on r²SCAN's lattice, with one mean-value k-point and smooth cutoffs centred on 510 eV (HSE06 and HISS) and 540 eV (DD-r²SCAN and r²SCAN). Each charge's start came from a search of many sites, shapes and spins in r²SCAN and HSE06. HSE06 relaxed those starts. To find two states that a downhill path joins, one charge's structure is then given the other charge and relaxed. Each method relaxed both states at those spins, and followed each along the line through the minima, with closed shells kept unpolarised. Lower electronic states were searched for at both minima's structures, and not at the other points. The points take a looser SCF tolerance than the default, which moved a test's energy by under 0.2 meV. Where the carrier leaves its orbital on the defect, the difference of the two curves is extended as a straight line. Levels have Kumagai and Oba's correction (Phys. Rev. B 89, 195205), and count from that method's own band edges. The ions beyond the cell are added, as a second vibration that a point charge displaces, to the relaxation energies, Huang–Rhys factors, light, barriers and cross-sections. Cross-sections follow Alkauskas, Yan and Van de Walle (Phys. Rev. B 90, 075202), on each method's anharmonic curves. All take HSE06's electron–phonon coupling with the bands within 26 meV of the edge, uncorrected for the cell's charge, and a point charge's Sommerfeld factor at HSE06's harmonic mean mass. That analysis is by our own code. There is no spin–orbit coupling, dispersion term, vibrational entropy or narrowing of the gap by vibrations.", "lab_check": {"result": "This kind missed most of the marks that were set before it was compared with measurements. Only its levels passed. The figures are HSE06's, mostly for Si, Ge and GaN, and no gate oxide or silicon nitride was checked.", "levels": "Passed in HSE06 and DD-r²SCAN, and missed in the other two. 55 of 57 were found, and missed by 0.13 eV on average (10% of the gap), and by up to 0.67. DD-r²SCAN's missed by 0.13, HISS's by 0.18 and r²SCAN's by 0.28. Differences within a host missed by 0.14 eV, which is 90% of their mean size, though those over 0.2 eV had the right sign in 93% of pairs. The only three in oxides (Ga₂O₃ and ZnO) were all about 0.4 eV too shallow (34 to 71% of their depth). HSE06's gaps of GaN and AlN are 8% too narrow, and the other hybrids' 5 to 16% too wide. Oxides' gaps may be further off.", "relaxation_energies": "Missed. 20 were too large by 0.17 eV on average (53% of the measured mean), as an offset and not a factor, and the other hybrids' were larger still. In GaN about 0.07 eV of that comes from how the measured ones are defined. Changes within a host were good to 28%, and those over 0.1 eV had the right sign in 96% of pairs. Ten phonon energies were 37% too low, largely as they leave out the ions beyond the cell.", "light": "Missed. All 16 energies were too low, by 0.45 eV on average (17%; DD-r²SCAN's missed by 12% and HISS's by 11%) and by up to 1.3 in ZnO, though changes over 0.2 eV within a host all had the right sign. Ten widths in GaN were within 11% on average, but their order was unreliable.", "cross_sections": "Missed badly. 30 of 44 got a value. The 16 that release under three times their relaxation energy were off by a median factor of 10, and by up to 10⁵. The other 14 were off by a median factor of about 6,000, and by up to 10¹⁰ or more, nearly all too low, as were all 7 at attractive centres.", "barriers": "Missed. The cross-sections' own had a value for only 11, which missed by 0.02 eV on average, or as much as their size. Of the 16 classical barriers on the curves, 8 were under 0.1 eV, and the rest were 0.12 to 2.3 eV. So a high barrier or a small cross-section here doesn't show that the real capture is slow."}, "known_error": "A random sample, of 69 levels of 25 defects, was repeated in HSE06 in a cell about twice as large, at one k-point. In gaps over 2 eV the levels moved by 0.3% of the gap on average, the relaxation energies by 1.5% of their mean and the barriers by 5% of theirs. In narrower gaps those were 1.3%, 7% and 27%, the last mostly in a few cases. Cross-sections typically moved under twofold, but at worst by over 10⁵ (in Ge). By the later, fuller set of those repeats, about one in nine distances between the minima, and one in seven Huang–Rhys factors, moved by 10% or more. Searching 26 crossings in all coordinates changed their barriers by about 20% of their mean, and lowered 5 by over 0.1 eV. In a small cell, VASP's HSE06 repeated 172 sums of the two relaxation energies to 0.3% of their mean in the wider gaps, and to 0.5% in the narrower. In one more it ended in another electronic state, and was 55% higher. A barrier that rests on an extended curve is rough. Searching 47 defects again, with three times the random moves, found a state that was over 0.1 eV lower at 5 of their 154 stable charges (3%), all in oxides.", "definitions": "Q is the mass-weighted distance along the straight line from the higher charge's minimum (x = 0) to the lower's (x = 1). A charge's relaxation energy is its energy at the other's structure above its own minimum. Its phonon energy is from the cell's curvature along Q about that minimum, and its Huang–Rhys factor counts the phonons in its relaxation. A barrier on the curves is the least classical energy at which the two states meet, with the carrier at its band's edge. Tunnelling or a crossing off the line can make a real activation energy far lower, and a repulsive centre's field adds to it. Marcus's is (released − λ)²/4λ, for the mean relaxation energy λ, where the two are within twofold. A capture is inverted if it releases more than the final charge's relaxation energy. Light's energies are vertical ones, between the level and that band's edge. They're given where they lie in the gap and both charges keep the carrier on the defect, and don't show that it glows. A width is at half height, for a Gaussian. It takes one vibration along the line for all those in the cell, and so is narrower than they would give wherever soft and stiff ones both take part. A cross-section is for direct capture by many phonons alone, into one final structure, and is the coefficient over √(3kT/m), with the density-of-states mass. It leaves out capture through excited or hydrogen-like states, other vibrations, Auger capture and light, so a real one can be far larger. The carrier is taken to be in its band, though many oxides trap holes by themselves. A host's atom between the sites, with an empty site beside it, has sometimes just swung aside by about 1 Å, with its bonds whole. A small v is a vacancy.", "notes_with_values_in_HSE06_unless_they_name_another_method": ["Some of these results are doubtful; see the notes after them."], "band_gap_eV": {"HSE06": 7.24, "DD-r²SCAN": 8.59, "HISS": 8.21, "r²SCAN": 5.99}, "level_above_valence_band_eV": {"HSE06": 0.47, "DD-r²SCAN": 1.17, "HISS": 0.95, "r²SCAN": -0.16}, "distance_between_the_minima_u½Å": {"HSE06": 4.04, "DD-r²SCAN": 3.42, "HISS": 3.44, "r²SCAN": 1.71}, "longest_move_of_an_atom_Å": {"HSE06": 0.41, "DD-r²SCAN": 0.29, "HISS": 0.28, "r²SCAN": 0.18}, "part_of_each_relaxation_energy_from_ions_beyond_the_cell_eV": 0.31, "states": [{"charge": 1, "net_spin_μB": 7, "structure_in_HSE06": "One Fe lies 0.30 Å from an 8-fold site of Hf, with 7 O at 1.98 to 2.41 Å.", "relaxation_is_a_rough_one_from_an_extended_curve_in": "HSE06, DD-r²SCAN, HISS and r²SCAN", "relaxation_energy_eV": {"HSE06": 1.3, "DD-r²SCAN": 1.37, "HISS": 1.48, "r²SCAN": 0.32}, "phonon_energy_meV": {"HSE06": 26, "DD-r²SCAN": 31, "HISS": 32, "r²SCAN": 16}, "Huang_Rhys_factor": {"HSE06": 41.0, "DD-r²SCAN": 38.0, "HISS": 41.0, "r²SCAN": 3.9}}, {"charge": 0, "net_spin_μB": 6, "structure_in_HSE06": "One Fe lies on an 8-fold site of Hf, with 8 O at 1.95 to 2.41 Å.", "relaxation_energy_eV": {"HSE06": 1.37, "DD-r²SCAN": 1.43, "HISS": 1.59, "r²SCAN": 0.37}, "phonon_energy_meV": {"HSE06": 27, "DD-r²SCAN": 31, "HISS": 31, "r²SCAN": 20}, "Huang_Rhys_factor": {"HSE06": 43.0, "DD-r²SCAN": 40.0, "HISS": 45.0, "r²SCAN": 6.4}}], "electron_capture": {"reaction": "Fe_Hf(+1) + e⁻ → Fe_Hf(0)", "centre": "attractive", "energy_released_eV": {"HSE06": 6.77, "DD-r²SCAN": 7.42, "HISS": 7.26, "r²SCAN": 6.15}, "barrier_rests_on_an_extended_curve_in": "HSE06, DD-r²SCAN, HISS and r²SCAN", "barrier_on_the_curves_eV": {"HSE06": "over 2.5", "DD-r²SCAN": "over 2.5", "HISS": "over 2.5", "r²SCAN": "over 2.5"}, "Marcus's_barrier_eV": {"HSE06": "over 2.5", "DD-r²SCAN": "over 2.5", "HISS": "over 2.5", "r²SCAN": "over 2.5"}, "emitted_light_eV": {"HSE06": 5.4, "DD-r²SCAN": 5.99, "HISS": 5.67, "r²SCAN": 5.78}, "its_width_at_0_K_eV": {"HSE06": 0.54, "HISS": 0.59, "r²SCAN": 0.4}, "doubts_on_the_cross_section": "In HSE06 the capture releases over three times its relaxation energy, where one vibration gives far too little, and other routes usually take over. An attractive centre often captures much faster through its hydrogen-like states.", "direct_multiphonon_cross_section_at_300_K_cm²": {"HSE06": "under 1e-24"}, "in_HSE06": {"coupling_eV_per_u½Å": 0.017, "coupling_taken_at": "Fe_Hf(+1)", "Sommerfeld_factor_at_300_K": 23.0}}, "hole_capture": {"reaction": "Fe_Hf(0) + h⁺ → Fe_Hf(+1)", "centre": "neutral", "energy_released_eV": {"HSE06": 0.47, "DD-r²SCAN": 1.17, "HISS": 0.95, "r²SCAN": -0.16}, "barrier_rests_on_an_extended_curve_in": "HSE06, DD-r²SCAN, HISS and r²SCAN", "barrier_on_the_curves_eV": {"DD-r²SCAN": 0.01, "HISS": 0.06}, "Marcus's_barrier_eV": {"HSE06": 0.14, "DD-r²SCAN": 0.01, "HISS": 0.06, "r²SCAN": 0.18}, "absorbed_light_that_frees_the_carrier_eV": {"HSE06": 1.84, "DD-r²SCAN": 2.59, "HISS": 2.54, "r²SCAN": 0.21}, "direct_multiphonon_cross_section_at_300_K_cm²": {"HSE06": 1.6e-17}, "in_HSE06": {"coupling_eV_per_u½Å": 0.008, "coupling_taken_at": "Fe_Hf(+1)", "Sommerfeld_factor_at_300_K": 1.0, "coefficient_at_300_K_cm³_per_s": 1e-10, "cross_section_cm²": {"150 K": 1.4e-18, "450 K": 4.8e-17}, "its_activation_energy_near_300_K_eV": 0.08}}, "agreement_between_methods": {"the_level_lies": {"in the gap's lower half": "HSE06, DD-r²SCAN and HISS", "outside the gap": "r²SCAN"}, "the_lower_barrier_on_the_curves_is": {"the hole's": "HSE06, DD-r²SCAN, HISS and r²SCAN"}, "the_electron's_capture_is": {"inverted": "HSE06, DD-r²SCAN, HISS and r²SCAN"}, "the_hole's_capture_is": {"not inverted": "HSE06, DD-r²SCAN, HISS and r²SCAN"}, "range_of_λ_among_the_hybrids_as_percent_of_its_mean": 14}, "atoms_in_HSE06": {"orbital_that_takes_the_carrier": "By Löwdin's projections at x = 0.5 and one k-point, which can make like atoms differ, it has 42% on O8 (mostly p), 19% on O5 (mostly p) and 11% on O10 (mostly p), and 5% on the half of the atoms that is furthest from the defect.", "bonds_and_near_distances_that_change_most_Å_from_+1_to_0": ["O5–O7 2.28 → 2.77", "O8–Fe1 2.832 → 2.345", "Hf2–O5 2.872 → 2.427", "O8–O10 2.42 → 2.81", "O6–Fe1 2.177 → 2.408", "Hf3–O9 2.323 → 2.157", "O7–Hf1 2.212 → 2.072", "O5–Fe1 2.128 → 2.267"], "columns": "atom | place at x = 0, in Å from the defect's middle | move to x = 1, in Å | moments at x = 0 and 1, in μB | Bader charges likewise", "nearest_atoms": ["Fe1 | 0.00 0.00 0.00 | 0.03 -0.07 -0.20 | 4.29 4.29 | 2.04 2.04", "O1 | 1.88 -0.07 -0.63 | 0.05 0.00 -0.01 | 0.11 0.12 | -1.51 -1.50", "O2 | -0.14 2.00 0.17 | -0.02 -0.04 -0.01 | 0.10 0.10 | -1.51 -1.51", "O3 | 1.05 -0.05 1.73 | 0.00 -0.01 -0.05 | 0.12 0.09 | -1.50 -1.51", "O4 | -0.15 -2.08 0.10 | -0.02 0.00 0.06 | 0.10 0.10 | -1.51 -1.51", "O5 | -1.87 -0.07 -1.01 | -0.30 0.01 0.27 | 0.68 0.79 | -1.07 -0.95", "O6 | -1.40 -0.06 1.66 | -0.03 -0.01 0.05 | 0.09 0.05 | -1.52 -1.53", "O7 | -0.26 1.06 -2.15 | 0.10 0.10 -0.04 | 0.35 0.08 | -1.33 -1.51", "O8 | 0.01 -1.44 -2.44 | -0.17 0.14 0.25 | 0.65 0.08 | -1.04 -1.51", "Hf1 | -0.17 3.23 -1.72 | 0.01 -0.04 -0.01 | 0.01 0.01 | 2.85 2.85", "Hf2 | -3.49 -0.06 1.36 | 0.03 -0.01 -0.04 | 0.01 0.01 | 2.85 2.84", "O9 | -4.43 -0.07 -0.61 | -0.20 0.00 -0.03 | 0.03 0.02 | -1.54 -1.54", "O10 | 1.02 -3.29 -3.63 | 0.03 -0.08 -0.02 | 0.17 0.00 | -1.43 -1.54", "Hf3 | -6.73 -0.07 -0.25 | -0.03 0.00 0.02 | 0.00 0.00 | 2.85 2.85"]}, "curves_in_HSE06": {"columns": "x | Q in u½Å | the cell's energy in eV above its own minimum, of Fe_Hf(+1) | of Fe_Hf(0). Brackets mark a point that the curve leaves out, as one charge's electrons are changing their state there or before it, and a dash one that wasn't obtained.", "points": ["-1.13 | -4.57 | 2.645 | (6.400)", "-0.88 | -3.54 | 1.439 | 4.568", "-0.61 | -2.48 | 0.634 | 3.121", "-0.34 | -1.39 | 0.182 | 2.031", "0.00 | 0.00 | 0.000 | 1.065", "0.25 | 1.01 | 0.078 | 0.604", "0.50 | 2.02 | 0.278 | 0.286", "0.75 | 3.03 | (0.492) | 0.078", "1.00 | 4.04 | (0.569) | 0.000", "1.34 | 5.42 | (0.733) | 0.183", "1.61 | 6.49 | (1.161) | 0.638", "1.86 | 7.53 | (1.938) | 1.448", "2.10 | 8.50 | (3.114) | 2.660"]}, "host_crystal": {"primitive_cell_Å": ["3.2906 3.2906 2.9854", "-3.2906 -3.2906 2.9854", "3.2906 -3.2906 -2.9854"], "supercell_matrix": [[3, 1, 1], [-1, 0, 2], [-2, -3, -2]], "nearest_image_Å": 13.7, "means_over_directions_in_r²SCAN": {"optical_permittivity": 3.72, "static_permittivity": 11.6, "mean_longitudinal_optical_phonon_meV": 95}, "masses_of_one_band_and_valley_in_HSE06": {"electron": {"density_of_states": 6.1, "harmonic_mean": 2.6}, "hole": {"density_of_states": 3.6, "harmonic_mean": 2.3}}}, "notes_on_the_results": {"notes_with_values_in_HSE06_unless_they_name_another_method": ["This Fe_Hf(0) lies 0.12 eV above the lowest that was found at that charge, and so is metastable. The level between the two charges' lowest states is at 0.36 eV from the valence band's edge.", "In HSE06, DD-r²SCAN and r²SCAN the carrier changes its orbital on the defect between the minima. The curves keep to one orbital, so barriers beyond that change are less sure.", "In DD-r²SCAN, HISS and r²SCAN an atom ended over 0.25 Å from its start, so the values are for another structure than HSE06's.", "In r²SCAN the level lies outside the gap, so one of the two charges would give up its carrier to a band.", "In r²SCAN the carrier's orbital reaches across much of the cell, so its values may depend on the cell's size."]}, "run_times": ["HSE06 relaxation and search for lower electronic states in our DFT code, 4 runs (180 atoms): 47 to 65 s each on one H100.", "HSE06 in our DFT code: both charges' relaxations, the points of both curves, and the searches for lower electronic states (180 atoms): 399 s on one H100.", "HSE06 relaxation of the perfect supercell, and band edges in the primitive cell, in our DFT code (180 atoms): 23 s on one H200.", "HSE06 electron–phonon couplings with the band edges in our DFT code (180 atoms): 359 s on one H100.", "DD-r²SCAN in our DFT code: both charges' relaxations, the points of both curves, and the searches for lower electronic states (180 atoms): 609 s on one H100.", "DD-r²SCAN relaxation of the perfect supercell, and band edges in the primitive cell, in our DFT code (180 atoms): 21 s on one H200.", "HISS in our DFT code: both charges' relaxations, the points of both curves, and the searches for lower electronic states (180 atoms): 470 s on one H100.", "HISS relaxation of the perfect supercell, and band edges in the primitive cell, in our DFT code (180 atoms): 57 s on one H200.", "r²SCAN in our DFT code: both charges' relaxations, the points of both curves, and the searches for lower electronic states (180 atoms): 1,811 s on 32 vCPUs (AMD EPYC 9755).", "r²SCAN relaxation of the perfect supercell, and band edges in the primitive cell, in our DFT code (180 atoms): 29 s on 32 vCPUs (AMD EPYC)."]}